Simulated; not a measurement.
{"material": "amorphous SiO₂/largely crystalline HfO₂ with an oxide layer of 50% Ga and 50% Sc, at 3.6×10¹⁴ cations/cm²", "family": "thinner and thicker dipole layers between amorphous silica and largely crystalline hafnia", "design": {"dopant": "Sc", "codopant": "Ga", "share": 50, "cations": 4}, "added_cations_1e14_per_cm2": {"Ga": 1.81, "Sc": 1.81}, "method": "Learned potentials made this structure. NEP89 quenched the two films, and PET-MAD relaxed them, and then, with every mass set to 25 u, melted the middle of the stack at 5000 K, held it at 3200 K for 4.5 ps, cooled it to 1400 K in 9 ps and then to 100 K, and relaxed it. r²SCAN at 500 eV (PAW, Γ point, dipole correction) then relaxed it for up to 12 steps, towards 0.12 eV/Å. Atoms tagged 0 stayed where the potentials put them, and those tagged 2 moved as one body. The undoped stacks' and crystalline oxides' values were calculated beforehand in the DFT code, with the same PAW files. A threshold shift is the vacuum step of a blank, which is the same stack with a layer of HfO₂, less this stack's. The blank's layer has as many cations as this one. What HSE06 adds to the blank is taken from a blank with eight. No cell was tested for whether bonds still join the silica to the hafnia.", "check_against_measurements": "At this dose the method failed its check. With La, Al and Y, mean shifts from the blank were 0.165 V off, where predicting no shift gives 0.166, though the three came out in the measured order. From the stack with no layer, which wasn't the check's zero, they were 0.05 V off. The measured values were interpolated or scaled from other doses, and the other elements and quantities are unchecked at this one. No measured shift was compared for Ga. Measured with Sc alone, in other stacks: −0.05 V for a whole film of its oxide, with fixed charge taken out (Adachi et al., ECS Transactions 11(4), 157, 2007).", "limits": "There is no silicon channel, gate metal or fixed charge, and the layer was put at the interface by hand. The potentials have no explicit long-range electrostatics. PET-MAD's energies favour large dipoles more than r²SCAN's do, so it probably exaggerates differences between layers. The slab's free faces can set its gap. The melt's height is fixed by an assumed volume for each oxide, which the added thickness mostly repeats.", "note": "This is one small glass. Its step scatters from glass to glass by 0.6 to 1.2 V, depending on the layer, so only the mean of many is a prediction. A state's shares are as the DFT code divides it among the atoms, and another division would give other shares.", "zero_of_the_shifts": "The blank only adds HfO₂ to HfO₂, which should shift nothing, yet its vacuum step lies 0.21 ± 0.05 V from that of the stack with no layer, for an unknown cause. So the zero of these shifts is unsure by about that much, and those from the blank were mostly more negative than the measured ones. This layer's mean shift is negative from the blank and positive from the stack with no layer, so the calculation doesn't show which way it moves a threshold.", "threshold_shift_of_all_cells_V": {"mean": -0.055, "standard_error": 0.077, "cells": 127, "mean_from_the_stack_with_no_layer": 0.153}, "r2SCAN": {"vacuum_step_hafnia_less_silica_eV": -1.762, "slab_gap_eV": 4.249, "highest_filled_state_shares": {"O": 0.95, "Si": 0.0, "Hf": 0.04, "Ga": 0.0, "Sc": 0.0}, "lowest_empty_state_shares": {"O": 0.44, "Si": 0.02, "Hf": 0.48, "Ga": 0.05, "Sc": 0.01}, "threshold_shift_V": -0.12, "largest_force_left_eV_per_angstrom": 0.087, "dopants": {"Ga": {"effective_coordination_number": 3.4, "oxygen_bond_angstrom": 1.8, "share_of_its_oxygens_on_Si": 0.86, "share_of_its_oxygens_on_Hf": 0.29}, "Sc": {"effective_coordination_number": 5.03, "oxygen_bond_angstrom": 2.095, "share_of_its_oxygens_on_Si": 0.09, "share_of_its_oxygens_on_Hf": 1.0}}, "Si_O_Si_bridges": 40, "oxygens_on_one_Si": 16, "O_O_bonds": 0}, "structure_from_the_learned_potentials": {"cell_angstrom": [10.5, 10.5, 27.0], "elements": "O O Si O O O O Si O O O Si O O O Si O Si Si O O O O O O O Si O Si Si O O O Si O O Si O Si O Si O O O O Si O O Si O Si O O O O Si O O Si O O Si Si O O Si Si O Si Si O O O Hf O Hf O Hf Hf Hf Hf Hf O O O O O Hf O O O O O O O Hf O Hf O Hf O Hf O O Hf O Hf O Hf O O O Hf O O O O Hf O O O O O Hf O Hf Hf O O O Hf O Hf O O O O Hf O Hf O O O O Ga O O Sc O Sc Ga O O O", "tags": "0111011001111001111101001101100101010000011001100000110001111011000011011112221212222212111212112221222111221211112221221212112112111111222221211111111111", "positions_angstrom": [[8.967, 6.445, 8.084], [1.673, 9.612, 12.045], [1.922, 4.008, 11.913], [5.069, 6.826, 9.613], [9.405, 0.626, 7.97], [0.595, 4.846, 12.337], [9.366, 4.97, 10.301], [9.169, 3.607, 6.215], [5.308, 5.463, 5.256], [6.862, 6.911, 14.763], [7.877, 2.681, 12.005], [9.725, 0.968, 14.602], [4.94, 10.253, 11.257], [7.286, 8.563, 7.848], [1.901, 3.538, 7.497], [1.857, 10.402, 10.639], [8.367, 0.422, 10.602], [2.069, 4.377, 8.883], [9.507, 10.494, 9.473], [2.639, 9.508, 9.524], [4.008, 9.13, 7.337], [3.658, 4.703, 9.015], [6.119, 5.39, 7.689], [0.86, 5.498, 8.757], [5.511, 8.864, 13.581], [2.838, 1.656, 16.007], [3.455, 10.267, 8.332], [8.572, 5.231, 13.02], [5.27, 10.306, 12.843], [6.698, 5.622, 6.137], [3.082, 10.198, 5.175], [0.414, 0.41, 10.132], [2.336, 0.606, 7.508], [8.014, 1.09, 12.073], [7.866, 4.524, 5.79], [3.275, 4.836, 12.392], [9.377, 0.523, 6.343], [7.292, 7.122, 5.781], [1.704, 3.716, 5.894], [3.676, 7.601, 5.041], [1.979, 0.696, 5.914], [3.942, 0.284, 13.638], [6.526, 4.917, 10.521], [3.804, 6.419, 7.221], [4.608, 0.813, 8.855], [4.189, 4.915, 13.749], [5.127, 2.417, 11.022], [8.884, 2.026, 5.891], [8.414, 7.812, 8.758], [9.402, 3.874, 7.8], [4.685, 5.792, 8.412], [0.396, 0.261, 5.766], [1.817, 3.685, 10.332], [4.191, 6.391, 14.427], [2.661, 4.949, 5.332], [9.754, 5.168, 8.705], [0.123, 4.007, 5.533], [9.856, 2.561, 14.967], [6.718, 7.806, 13.36], [6.216, 6.942, 12.123], [7.623, 7.358, 10.088], [7.172, 8.71, 6.214], [9.696, 5.489, 11.821], [2.831, 1.191, 10.79], [8.358, 9.813, 5.845], [4.127, 9.036, 5.72], [3.829, 6.07, 5.638], [2.122, 2.226, 5.338], [6.353, 6.496, 10.565], [4.433, 1.116, 10.474], [5.762, 9.239, 5.548], [9.523, 8.884, 9.217], [9.978, 7.09, 11.76], [9.893, 3.3, 16.935], [1.859, 2.717, 12.866], [3.928, 9.418, 20.424], [0.426, 5.537, 21.904], [2.175, 1.582, 21.527], [0.71, 8.187, 16.541], [7.423, 4.174, 20.434], [5.802, 5.493, 17.867], [2.176, 6.834, 21.532], [9.166, 5.584, 19.952], [7.428, 7.982, 21.959], [9.164, 0.334, 19.941], [0.426, 7.98, 21.955], [3.793, 9.597, 18.296], [0.425, 4.171, 20.429], [7.492, 9.818, 18.102], [9.124, 10.493, 15.762], [7.562, 4.588, 18.412], [5.678, 8.304, 20.143], [3.601, 3.788, 14.812], [2.174, 5.583, 19.949], [5.536, 9.127, 16.321], [2.156, 9.968, 13.925], [7.423, 2.729, 21.957], [7.425, 9.42, 20.424], [9.172, 3.058, 20.14], [9.022, 6.108, 17.89], [9.175, 8.304, 20.14], [0.424, 9.419, 20.426], [7.42, 0.287, 21.898], [0.172, 4.428, 18.371], [9.289, 0.433, 17.818], [0.56, 9.62, 18.072], [9.171, 1.584, 21.526], [5.674, 3.058, 20.143], [3.98, 7.762, 15.911], [5.677, 5.586, 19.95], [5.84, 1.51, 16.413], [5.76, 4.405, 13.373], [1.698, 2.786, 14.821], [8.445, 2.113, 17.541], [3.927, 0.284, 21.897], [2.177, 3.055, 20.137], [0.426, 2.727, 21.95], [2.34, 0.502, 17.725], [5.673, 0.335, 19.939], [3.926, 7.979, 21.954], [9.283, 7.687, 16.376], [2.176, 8.304, 20.14], [7.197, 7.032, 17.682], [5.677, 6.833, 21.537], [0.444, 6.864, 18.06], [7.419, 4.999, 14.657], [5.673, 1.58, 21.527], [0.619, 8.522, 14.357], [3.989, 1.596, 18.167], [0.417, 0.287, 21.897], [5.512, 0.123, 17.77], [0.526, 1.616, 17.532], [4.468, 2.872, 16.577], [9.228, 0.673, 13.106], [1.24, 4.146, 16.162], [2.513, 9.386, 15.937], [7.422, 5.537, 21.914], [9.174, 6.835, 21.536], [3.922, 2.727, 21.956], [3.926, 4.171, 20.431], [2.172, 0.332, 19.944], [8.125, 8.599, 13.407], [3.925, 5.537, 21.906], [4.019, 4.287, 18.108], [9.85, 8.138, 13.158], [6.688, 0.577, 12.888], [4.389, 6.848, 17.516], [1.942, 5.47, 17.717], [2.146, 6.845, 16.224], [7.469, 8.515, 16.364], [6.331, 3.578, 11.67], [0.87, 0.783, 14.534], [5.974, 4.423, 16.117], [8.835, 4.944, 16.14]]}, "structure_after_r2SCAN": {"cell_angstrom": [10.5, 10.5, 27.0], "elements": "O O Si O O O O Si O O O Si O O O Si O Si Si O O O O O O O Si O Si Si O O O Si O O Si O Si O Si O O O O Si O O Si O Si O O O O Si O O Si O O Si Si O O Si Si O Si Si O O O Hf O Hf O Hf Hf Hf Hf Hf O O O O O Hf O O O O O O O Hf O Hf O Hf O Hf O O Hf O Hf O Hf O O O Hf O O O O Hf O O O O O Hf O Hf Hf O O O Hf O Hf O O O O Hf O Hf O O O O Ga O O Sc O Sc Ga O O O", "tags": "0111011001111001111101001101100101010000011001100000110001111011000011011112221212222212111212112221222111221211112221221212112112111111222221211111111111", "positions_angstrom": [[8.967, 6.445, 8.084], [1.622, 9.474, 11.973], [2.006, 3.927, 11.83], [5.092, 6.801, 9.624], [9.405, 0.626, 7.97], [0.714, 4.8, 12.273], [9.39, 4.885, 10.273], [9.169, 3.607, 6.215], [5.308, 5.463, 5.256], [7.009, 6.762, 14.661], [7.96, 2.615, 11.998], [9.869, 0.802, 14.447], [5.079, 10.168, 11.174], [7.286, 8.563, 7.848], [1.901, 3.538, 7.497], [1.86, 10.334, 10.615], [8.365, 0.384, 10.529], [2.069, 4.377, 8.866], [9.533, 10.471, 9.443], [2.639, 9.464, 9.49], [4.008, 9.13, 7.337], [3.651, 4.717, 9.019], [6.119, 5.39, 7.689], [0.86, 5.498, 8.757], [5.653, 8.723, 13.456], [3.019, 1.469, 15.837], [3.455, 10.267, 8.332], [8.704, 5.196, 12.916], [5.4, 10.179, 12.76], [6.698, 5.622, 6.137], [3.082, 10.198, 5.175], [0.436, 0.394, 10.113], [2.336, 0.606, 7.508], [8.088, 1.02, 12.014], [7.866, 4.524, 5.79], [3.383, 4.724, 12.28], [9.377, 0.523, 6.343], [7.292, 7.122, 5.781], [1.704, 3.716, 5.894], [3.676, 7.601, 5.041], [1.979, 0.696, 5.914], [4.055, 0.131, 13.536], [6.581, 4.827, 10.369], [3.804, 6.419, 7.221], [4.608, 0.813, 8.855], [4.322, 4.77, 13.617], [5.165, 2.344, 11.041], [8.884, 2.026, 5.891], [8.414, 7.812, 8.758], [9.402, 3.874, 7.8], [4.685, 5.792, 8.412], [0.396, 0.261, 5.766], [1.84, 3.59, 10.262], [4.35, 6.24, 14.296], [2.661, 4.949, 5.332], [9.754, 5.168, 8.705], [0.123, 4.007, 5.533], [9.959, 2.385, 14.827], [6.857, 7.657, 13.259], [6.299, 6.745, 12.087], [7.642, 7.343, 10.089], [7.172, 8.71, 6.214], [9.825, 5.438, 11.739], [2.892, 1.063, 10.852], [8.358, 9.813, 5.845], [4.127, 9.036, 5.72], [3.829, 6.07, 5.638], [2.122, 2.226, 5.338], [6.404, 6.404, 10.506], [4.486, 1.042, 10.478], [5.762, 9.239, 5.548], [9.55, 8.863, 9.196], [10.142, 7.024, 11.597], [9.997, 3.113, 16.782], [1.923, 2.628, 12.762], [4.143, 9.205, 20.219], [0.641, 5.324, 21.699], [2.39, 1.368, 21.323], [0.9, 7.978, 16.396], [7.638, 3.961, 20.229], [6.004, 5.293, 17.681], [2.391, 6.621, 21.327], [9.381, 5.371, 19.748], [7.643, 7.769, 21.754], [9.378, 0.12, 19.736], [0.64, 7.767, 21.75], [4.005, 9.396, 18.089], [0.64, 3.958, 20.225], [7.695, 9.603, 17.92], [9.295, 10.288, 15.584], [7.781, 4.37, 18.201], [5.893, 8.091, 19.938], [3.746, 3.628, 14.667], [2.39, 5.37, 19.744], [5.742, 8.958, 16.141], [2.282, 9.786, 13.811], [7.638, 2.516, 21.752], [7.64, 9.207, 20.22], [9.387, 2.845, 19.936], [9.21, 5.927, 17.707], [9.39, 8.091, 19.935], [0.639, 9.206, 20.221], [7.635, 0.074, 21.694], [0.366, 4.208, 18.189], [9.49, 0.222, 17.631], [0.758, 9.421, 17.912], [9.386, 1.37, 21.322], [5.889, 2.844, 19.938], [4.168, 7.607, 15.773], [5.892, 5.373, 19.746], [6.037, 1.327, 16.213], [5.883, 4.276, 13.244], [1.847, 2.618, 14.703], [8.598, 1.877, 17.4], [4.142, 0.071, 21.692], [2.392, 2.841, 19.933], [0.641, 2.514, 21.745], [2.537, 0.302, 17.53], [5.888, 0.121, 19.734], [4.141, 7.766, 21.75], [9.472, 7.501, 16.228], [2.391, 8.091, 19.935], [7.388, 6.834, 17.521], [5.892, 6.62, 21.332], [0.64, 6.649, 17.894], [7.559, 4.838, 14.51], [5.888, 1.367, 21.322], [0.773, 8.338, 14.242], [4.189, 1.399, 17.98], [0.632, 0.073, 21.692], [5.725, -0.06, 17.57], [0.698, 1.417, 17.298], [4.654, 2.672, 16.394], [9.346, 0.536, 12.958], [1.364, 3.99, 15.99], [2.661, 9.224, 15.813], [7.637, 5.324, 21.71], [9.389, 6.621, 21.331], [4.137, 2.513, 21.752], [4.141, 3.958, 20.226], [2.388, 0.118, 19.74], [8.266, 8.441, 13.27], [4.14, 5.323, 21.701], [4.218, 4.087, 17.927], [10.012, 8.065, 12.996], [6.791, 0.489, 12.861], [4.623, 6.665, 17.333], [2.124, 5.247, 17.52], [2.355, 6.664, 16.075], [7.659, 8.314, 16.191], [6.436, 3.502, 11.543], [1.01, 0.622, 14.376], [6.151, 4.22, 15.946], [9.01, 4.781, 15.953]]}, "run_times": ["melt and quench of 2 cells with the learned potential PET-MAD, 64 runs (154 atoms): 1,962 to 5,348 s each on 4 vCPUs (AMD EPYC, Intel Xeon).", "r²SCAN relaxation, 128 runs (154 atoms): 89 to 797 s each on 16 vCPUs (AMD EPYC, Intel Xeon).", "HSE06 single point, 4 runs (154 atoms): 390 to 873 s each on 16 vCPUs (AMD EPYC, Intel Xeon)."]}